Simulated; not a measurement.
{"formula": "Th3Si2", "space_group": "P4/mbm", "property": "relaxed structure and ground state", "method": {"name": "PBEsol", "program": "dft", "in_general": "The crystal is relaxed with density functional theory in a plane-wave PAW code, using PBEsol, a GGA functional, with spin. DFT starts from a learned potential's guess (PET-MAD or PET-OMat) where that lies near the starting structure, and from the starting structure too where the guess goes far. A few collinear magnetic orders are tried wherever a moment survives, and the relaxation keeps the starting symmetry unless such an order lowers it. All this is at 0 K, for perfectly ordered crystals, without zero-point energy, spin–orbit coupling, a Hubbard U or long-range dispersion forces."}, "notes": ["Thorium has no stable isotope, so this crystal is radioactive."], "structure": {"cell": {"a": 7.748, "c": 4.116}, "sites": [["Th", "2a", 0, 0, 0], ["Th", "4h", 0.1813, 0.6813, 0.5], ["Si", "4g", 0.3872, 0.8872, 0]], "relaxed_in": "PBEsol", "starting_structure": "a calculated one from the Materials Project", "before_relaxation": {"space_group": "P4/mbm", "cell": {"a": 7.867, "c": 4.156}, "sites": [["Th", "2a", 0, 0, 0], ["Th", "4h", 0.1811, 0.6811, 0.5], ["Si", "4g", 0.3875, 0.8875, 0]]}}, "values": {"volume_Å3_per_atom": 24.71, "density_g_per_cm3": 10.11, "formation_energy_eV_per_atom": -0.678, "band_gap_eV": 0.0, "magnetic_order": "none"}, "notes_on_the_results": {"notes": ["Relaxed Th₃Si₂: space group P4/mbm, 10 atoms in the primitive cell, 24.71 Å³ per atom, 10.11 g/cm³", "Neighbours: Th1 has 4 Si at 3.13 Å and 8 Th at 3.51 Å. Th2 has 6 Si (2 at 3.05 and 4 at 3.12 Å) and 11 Th (4 at 3.51 and 7 at 3.97 to 4.12 Å). Si has 1 Si at 2.47 Å and 8 Th (2 at 3.05, 4 at 3.12 and 2 at 3.13 Å).", "Formation energy: −0.678 eV per atom, from fcc Th (space group Fm-3m) and Si (space group Fd-3m).", "Magnetism: no moments. No lower state came from starting with parallel or opposed spins.", "Band gap (PBEsol): none, so it is a metal. The density of states at the Fermi level, averaged over about 0.1 eV, is 0.80 per eV per atom."]}, "run_times": {"this_calculation": ["The learned potential PET-MAD, first guess at the structure, which DFT may not use (10 atoms): 13 s on 4 vCPUs (AMD EPYC).", "PBEsol single point, 10 runs: from 6 s (10 atoms, 192 k-points, light settings) to 21 s (20 atoms, 96 k-points, spin-polarised, light settings) on 4 vCPUs, summing to 1.9 min.", "PBEsol single point (20 atoms, 80 k-points, spin-polarised, light settings): 11 s on 16 vCPUs (AMD EPYC).", "PBEsol relaxation (10 atoms, 160 k-points, 5 steps): 10 s on 4 vCPUs (AMD EPYC).", "PBEsol relaxation (10 atoms, 350 k-points, 4 steps): 10 s on 16 vCPUs (AMD EPYC).", "PBEsol single point with band energies (10 atoms, 180 k-points, bands at 109 k-points): 15 s on 4 vCPUs (AMD EPYC).", "Together these used 16 vCPU-minutes."]}}